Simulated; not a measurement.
{"formula": "IrMoO6", "space_group": "P2_1/c", "property": "vacancy", "of": {"defect": "Ir vacancy", "charge": 0}, "method": {"name": "r²SCAN supercell, relaxed in a fixed cell", "program": "dft", "known_error": "In 25 pure metals the vacancy's energy was 0.3 eV from the measured one on average and up to 1.1 eV off; no alloy or metallic compound was checked, and of magnetic compounds only two oxides, whose O vacancies were 0.3 and 0.9 eV too high."}, "notes": ["The values leave out spin–orbit coupling.", "The remaining notes are on the crystal's structure and ground state.", "Without a U, r²SCAN can turn an insulating oxide or halide with moments into a metal.", "The magnetic orders were compared without spin–orbit coupling, which is strong on Ir, and can change which is lowest.", "r²SCAN can give a metal moments that are too large, or that the real one lacks, and can choose the wrong order."], "structure": {"cell": {"a": 5.203, "b": 5.255, "c": 9.076, "beta": 124.97}, "sites": [["Ir", "2a", 0, 0, 0], ["Mo", "2d", 0.5, 0, 0.5], ["O", "4e", 0.1799, 0.2101, 0.472], ["O", "4e", 0.2625, 0.709, 0.4718], ["O", "4e", 0.3053, 0.0081, 0.2494]], "relaxed_in": "r²SCAN", "starting_structure": "a calculated one from the Alexandria database"}, "values": {"formation_energy_with_its_atom_put_in_its_element_eV": null, "element_as": null, "change_of_net_moment_muB": null}, "ground_state": {"method": "r²SCAN", "program": "dft", "energy_above_hull_meV_per_atom": 123, "magnetic_order": "antiferromagnetic"}, "notes_on_the_results": {"notes": ["Its energy isn't settled. Of the 27 atoms over 5.2 Å away, it moves 12 by more than the 0.5 Å that is allowed. The largest such move is O's 0.71 Å, so the supercell may be too small for it, or the crystal unstable. It changes the moments of atoms over 5.2 Å away by up to 0.3 μB, so the supercell has left the crystal's magnetic state. In a supercell of 64 atoms that repeats every 10.4 Å, the calculation gave 4.93 eV for the vacancy, against fcc Ir (space group Fm-3m). The vacancy is set against the supercell relaxed without it, which lies 0.17 eV under the undistorted crystal. The cell's net moment changed by 0.41 μB. A lone vacancy's energy in this crystal may be very different, so nothing here counts as a value. A learned potential (PET-OMat) gave DFT its first guess.", "The remaining notes are on the crystal's structure and ground state.", "Spin–orbit coupling takes the ground state's density of states at the Fermi level from 0.15 to 0.21 per eV per atom."]}, "run_times": {"this_property": ["The learned potential PET-OMat, relaxations of a supercell with a vacancy (63 atoms, 1 defect position): 2.0 min on 16 vCPUs (AMD EPYC).", "r²SCAN relaxation in a fixed cell, 4 runs (24 k-points, spin-polarised): from 3.9 min (63 atoms, 12 steps) to 4.8 min (63 atoms, 9 steps) on 16 vCPUs (Intel Xeon), summing to 17 min.", "r²SCAN single point (16 atoms, 768 k-points, spin-polarised): 5 s on one H100 GPU.", "r²SCAN single point (16 atoms, 96 k-points, spin-polarised): 34 s on 4 vCPUs (Intel Xeon 6975P-C).", "r²SCAN single point, 3 runs (spin-polarised): from 3.0 min (63 atoms, 24 k-points) to 12 min (63 atoms, 192 k-points) on 16 vCPUs (Intel Xeon), summing to 26 min.", "Together these used 12 vCPU-hours and 5 s of an H100.", "Its runs, timed or not, include those on the perfect crystal, but not any shared ones behind its element's energy."]}}